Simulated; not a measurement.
{"material": "amorphous Hf₀.₉Sc₀.₁O₁.₉₅ on monolayer MoS₂", "family": "amorphous insulators on monolayer channels", "design": {"channel": "MoS2", "host": "Hf", "guest": "Sc", "share": 0.1, "nitrogen": 0}, "what": "band alignment of amorphous Hf₀.₉Sc₀.₁O₁.₉₅ and monolayer MoS₂, as the mean of 16 stacks", "method": "A stack is periodic, with one perfect trigonal prismatic sheet of 12 formula units between the two faces of a film of the insulator. The film was melted and quenched alone by the learned potential PET-MAD, with every mass set to 25 u, and four hydrogens on each face, which extra anions balance (two H₂O in an oxide). Restraints kept it within 21 Å, the anions apart, and each hydrogen on an anion near its face. That potential, with D3's dispersion, laid the sheet on the film and set the stack's height. Then r²SCAN+rVV10 relaxed its atoms for up to about eight steps at Γ, and r²SCAN at one other k-point lined up the sheet and the film's middle by the potentials at their atoms. The insulator's edges are medians over 6 cells of the glass alone, which PET-MAD quenched and r²SCAN relaxed. They are from PBE0 with 1/ε∞ of exact exchange, in one snapshot of PET-MAD's zero-point and 300 K vibrations. The sheet is cut from the 2H crystal, as r²SCAN+rVV10 relaxes that. Its edges are the free sheet's in HSE06, each moved as spin–orbit coupling moves r²SCAN's. The code is our DFT code, but for the crystal, the spin–orbit shifts and the glass's ε∞, which are VASP's. The optical permittivity is from r²SCAN in VASP.", "check_against_measurements": {"summary": "This method failed its check, against 20 barriers for holes by photoemission on MoS₂ and WS₂ of one or more layers. A change of insulator was 1.31 eV off (root mean square), where 0.5 was allowed and predicting no change gives 1.28. The values were 1.0 eV off, and the worst, one each of TiO₂ and ZnO, 2.5 eV. Three changes of channel on silica were 0.95 eV off, against 0.57. Six conduction edges by internal photoemission were from 0.4 eV too low to 1.4 eV too high. These figures are from before hydrogen was tethered to the anions in the melt. The channel's gap, which the barrier for electrons subtracts, is unchecked, as are the density, the permittivity and the bonds.", "properties": {}}, "caveats": ["The barriers rest on the dipoles of the film's faces, which the potential and the assumed amount of hydrogen set, and the standard errors leave that out. The potential feels no long-range field, and nothing keeps a film unpolarised. So a stack's barriers are for the film's middle, between faces whose own can differ by 2 eV. An insulator that is grown on a sheet may meet it quite differently, and its screening of the sheet's gap isn't included.", "A stack has a gap if r²SCAN gives it over 0.3 eV at its one k-point. The others are averaged in, and the mean is unsound if they are the majority.", "By our own rule, a cell is partly crystallised if its cations' strongest Bragg peak is over half a perfect crystal's. Glassy ones have 0.15 to 0.4 of it, and some lie between.", "The hybrid's gaps of these glasses can miss those of real films by about 2 eV either way. Silica's is 9.9 eV against a measured 8.9 (Afanas'ev and Stesmans, 2000).", "The quick quench leaves defects in some films, such as molecules of water, or silicon with under four anions."], "against_photoemission": "This very pair wasn't compared. In the check's HfO₂ on multilayer MoS₂, the barrier for holes is 0.19 eV above the median of 2 series of measurements (whose values span 0.2 eV). This design may miss by another amount.", "percent_of_stacks_with_a_gap": 100.0, "channel_gap_ev": 2.088, "values": {"electron_barrier_ev": 2.398, "hole_barrier_ev": 1.575, "insulator_gap_ev": 6.061, "density_g_cm3": 8.464, "optical_permittivity": 4.087}, "standard_errors_of_sampling": {"electron_barrier_ev": 0.095, "hole_barrier_ev": 0.102, "insulator_gap_ev": 0.1, "density_g_cm3": 0.106, "optical_permittivity": 0.057}, "standard_deviation_between_stacks_ev": 0.292, "with_the_glass_edges_from": {"r2scan": {"electron_barrier_ev": 1.788, "hole_barrier_ev": 0.71}, "hse06": {"electron_barrier_ev": 2.247, "hole_barrier_ev": 1.399}, "dielectric_dependent_pbe0_at_rest": {"electron_barrier_ev": 2.591, "hole_barrier_ev": 1.774}}, "partly_crystallised_but_counted_with_the_rest": {"stacks": "1 of 16", "cells_of_the_glass": "0 of 6"}, "estimate_for_four_sheets": {"how": "No such stack was calculated. Four free sheets' edges are placed by the potentials at their outermost sheet's atoms, in the monolayer's line-up. They are from a 6×6 k-mesh, which can widen the gap by about 0.1 eV.", "electron_barrier_ev": 2.406, "hole_barrier_ev": 2.115, "channel_gap_ev": 1.541}, "definitions": "The barrier for holes is the channel's valence edge less the insulator's, and that for electrons is the insulator's conduction edge less the channel's. By our own rule, the glass's valence edge passes over one filled level for every 20 anions, which in oxides usually puts it 0.2 to 0.7 eV under the highest, and with nitrogen can put it further. Its conduction edge passes over up to as many empty levels that are spread over fewer than ten atoms.", "run_times": ["r²SCAN and HSE06 on the channel in our DFT code, 2 runs (3 to 12 atoms): 8 to 30 s each on 16 vCPUs (AMD EPYC, Intel Xeon).", "melt, quench and vibrations of the glass with PET-MAD, 6 runs (106 atoms): 2,211 to 2,326 s each on 4 vCPUs (AMD EPYC).", "r²SCAN relaxation of the glass in our DFT code, 6 runs (106 atoms): 157 to 809 s each on 16 vCPUs (AMD EPYC, Intel Xeon).", "levels of the glass in our DFT code, once with HSE06 and twice with dielectric-dependent PBE0, 6 runs (106 atoms): 526 to 819 s each on 16 vCPUs (AMD EPYC, Intel Xeon).", "melt and quench of the film with PET-MAD, 16 runs (124 atoms): 1,875 to 2,293 s each on 4 vCPUs (AMD EPYC).", "relaxation of the sheet on the film with PET-MAD and D3, 16 runs (160 atoms): 448 to 923 s each on 4 vCPUs (AMD EPYC).", "r²SCAN+rVV10 relaxation of the stack in our DFT code, 16 runs (160 atoms): 98 to 421 s each on 16 vCPUs (AMD EPYC, Intel Xeon)."]}